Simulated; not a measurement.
{"material": "amorphous Sb₃₀Te₇₀", "family": "infrared chalcogenide glasses", "design": {"base": "Te", "second": "Sb", "second_percent": 30, "third": null, "third_percent": 0, "fourth": null, "fourth_percent": 0}, "nominal_atomic_percent": {"Sb": 30.0, "Te": 70.0}, "method": "One cell of this glass, which learned potentials quenched from the melt and DFT then relaxed. One cell's values scatter about the glass's. The melts were cooled under a load, which was chosen to bring six trial glasses near their measured densities. So fast a quench leaves more disorder than a real glass has, and the composition may really crystallise or unmix. The cells were relaxed in r²SCAN+rVV10 at one k-point, without spin, first by VASP and then more tightly by our DFT code, which moved this cell's atoms by up to 1.01 Å. The density, the neighbours, the spectrum and HSE06's levels are our DFT code's, of the cells as it left them. The moduli, the formation energy and any dielectric constant are VASP's, of the cells as VASP had left them. A cell counts as relaxed if no force is over 0.15 eV/Å. A learned potential proposes how the ions follow a strain or a field, and directions in which it slides are pinned. That can leave one cell's modulus a fifth too high. The moduli are Voigt's averages, an upper bound. Neighbours are counted within 0.4 Å of the sum of their covalent radii but not across four-membered rings, and their means are over the atoms. The mean bond length averages each kind of bond's median. The formation energy is from the elements' crystals and molecules, whose runs had their own cutoff and k-meshes, with no correction. The electrons' responses are plain r²SCAN's. The spectrum is our DFT code's, of independent electrons on a 2×2×2 mesh, with the empty bands raised by HSE06's shift. Tauc's line is fitted where α is 100,000 to 400,000 per cm. The index is at 1550 nm, from that spectrum alone. The index leaves out the defects' absorption, below the Tauc gap or under 0.25 eV in r²SCAN. From that cut up to the foot of the range of Tauc's fit, or to 0.2 eV above the cut if that is higher, ε₂ is capped by a curve of Tauc's form, (1 − cut/E)², which is scaled to meet the spectrum there, so that ε₂ falls to zero with no step. That shape is a choice. The cut, and the share of ε₂ that the cap keeps, are the whole glass's. A nearly gapless cell's index can be a fifth from the others'. In plain r²SCAN this cell's gap is 0.32 eV at Γ, but 0.12 eV on the spectrum's mesh, so a gap at Γ overstates its band gap.", "check_against_measurements": {"summary": "Against measurements on chalcogenide films and glasses, this method's mean error, and its root-mean-square error in a change, were: density 3% low and 4% (32 cases, and 1 with no value); Young's modulus 14% low and 20% (32 cases); index 7% high and 11% (18 cases); dielectric constant κ 4% high and 24% (8 cases, and 2 with no value); Tauc gap 22% low and 29% (27 cases). Over amorphous materials of all sorts, they were 1% high and 2% for 50 bond lengths, and 1% high and 13% for 53 coordination numbers. Between like materials the Tauc gap did no better than predicting no change. There were too few cases to judge dielectric constant κ. No formation energy or thermal conductivity was compared. The check didn't have the cap on the spectrum, or our DFT code's relaxation, spectra and levels, so the errors with those are untested.", "properties": {"density": {"bar": "met", "least_change_taken_as_resolved": "10%"}, "Young's modulus": {"bar": "missed, with an error in a change of 20%, against a bar of 13% and 44% for predicting no change", "least_change_taken_as_resolved": "22%"}, "refractive index": {"bar": "missed, with an error in a change of 11%, against a bar of 3.5% and 22% for predicting no change", "least_change_taken_as_resolved": "13%"}, "mean bond length": {"bar": "missed, with an error in a change of 2.7% among films, against a bar of 2% and 22% for predicting no change", "least_change_taken_as_resolved": "4%"}, "mean coordination number": {"bar": "missed, with an error in a change of 13% (15% among films), against a bar of 10% and 69% for predicting no change", "least_change_taken_as_resolved": "17%"}}, "failed": {"Tauc gap, between like materials": "an error in a change of 29%, against a bar of 9% and 24% for predicting no change"}}, "atoms_in_the_cell": {"Sb": 30, "Te": 70}, "density_g_per_cm3": 5.869, "youngs_modulus_gpa": null, "mean_coordination": 2.58, "mean_bond_length_angstrom": 2.875, "formation_energy_ev_per_atom": 0.029, "refractive_index": 4.895, "tauc_gap_ev": 0.701, "bulk_modulus_gpa": null, "shear_modulus_gpa": null, "hse06_gap_between_levels_at_gamma_ev": 0.471, "failures": [], "structure_from_the_learned_potential": {"cubic_cell_side_angstrom": 15.07, "positions_angstrom": {"Sb": [[2.413, 5.234, 1.965], [10.937, 1.24, 6.741], [6.938, 1.107, 6.747], [13.778, 4.972, 8.469], [9.789, 5.768, 14.835], [3.04, 4.852, 11.91], [11.83, 10.284, 10.646], [14.941, 1.45, 8.114], [3.895, 13.287, 15.036], [14.919, 1.491, 0.511], [7.551, 0.655, 13.022], [14.61, 7.248, 11.392], [9.202, 12.388, 13.052], [14.298, 3.6, 4.212], [4.967, 7.966, 2.9], [8.632, 13.324, 1.954], [4.322, 0.301, 3.85], [0.456, 10.241, 8.802], [7.152, 3.336, 2.902], [12.563, 12.519, 0.149], [9.267, 9.39, 1.419], [11.746, 0.435, 2.73], [0.655, 13.206, 5.647], [8.873, 8.973, 8.541], [3.686, 2.122, 0.19], [6.435, 5.738, 7.294], [4.693, 10.899, 12.233], [3.67, 7.684, 9.27], [4.021, 13.86, 8.013], [2.22, 10.504, 3.33]], "Te": [[4.149, 4.807, 8.768], [1.975, 0.04, 13.979], [14.679, 6.125, 2.524], [2.324, 0.329, 6.328], [5.212, 10.758, 2.802], [7.34, 13.077, 9.363], [11.069, 7.118, 1.886], [10.27, 3.437, 5.1], [2.689, 7.612, 12.122], [10.261, 14.768, 0.1], [9.72, 2.545, 12.247], [9.905, 12.643, 7.982], [4.911, 8.259, 6.396], [7.234, 7.222, 1.237], [13.32, 0.758, 5.298], [11.011, 11.845, 2.668], [12.56, 3.045, 1.862], [0.999, 7.458, 8.331], [13.031, 1.14, 13.325], [6.748, 10.264, 7.164], [1.567, 4.192, 14.363], [5.056, 1.209, 8.964], [9.655, 7.007, 6.669], [8.595, 0.348, 10.425], [14.534, 10.39, 11.533], [11.109, 10.412, 13.684], [1.403, 1.504, 10.505], [6.075, 13.709, 5.519], [1.9, 13.816, 10.144], [2.974, 7.885, 0.889], [10.557, 9.136, 5.112], [14.557, 13.215, 8.325], [12.057, 7.118, 9.999], [12.561, 12.03, 6.462], [14.986, 4.378, 11.101], [7.339, 11.582, 0.001], [8.752, 3.843, 8.19], [14.472, 10.318, 0.643], [12.414, 5.293, 5.586], [5.184, 2.195, 12.496], [13.477, 7.187, 14.049], [7.905, 10.676, 11.144], [9.046, 3.229, 0.707], [8.071, 9.88, 4.034], [0.942, 3.789, 6.938], [14.222, 10.434, 3.362], [12.364, 2.536, 9.093], [7.834, 5.933, 3.848], [5.826, 4.981, 13.008], [2.363, 13.285, 2.718], [11.516, 13.174, 10.37], [5.924, 0.428, 1.39], [5.222, 4.556, 1.191], [8.479, 8.252, 12.708], [13.754, 13.649, 12.616], [12.766, 9.526, 7.877], [9.06, 0.669, 4.278], [5.206, 2.84, 5.318], [14.261, 14.217, 1.954], [0.765, 7.458, 4.689], [2.402, 11.016, 6.141], [8.426, 4.612, 10.867], [2.024, 2.143, 2.741], [5.902, 7.994, 13.719], [7.0, 7.184, 9.708], [3.029, 5.857, 4.977], [3.456, 10.808, 9.674], [2.458, 11.043, 13.937], [12.128, 4.835, 13.436], [5.108, 13.738, 12.28]]}}, "structure_relaxed_by_dft": {"cubic_cell_side_angstrom": 15.27, "positions_angstrom": {"Sb": [[2.481, 5.643, 2.389], [11.04, 1.184, 6.873], [6.858, 1.451, 7.011], [14.054, 5.032, 8.415], [9.881, 6.087, 15.179], [2.527, 4.891, 12.036], [12.047, 10.505, 10.818], [15.151, 1.365, 8.116], [3.994, 13.412, 15.145], [15.147, 1.375, 0.322], [7.841, 0.895, 13.087], [14.692, 7.421, 11.657], [9.366, 12.628, 13.176], [14.546, 3.425, 4.237], [5.072, 8.662, 3.046], [8.634, 13.648, 1.883], [4.577, 0.362, 3.641], [0.507, 10.362, 8.881], [7.294, 3.63, 2.597], [12.694, 12.631, 0.129], [9.515, 9.733, 1.414], [12.007, 0.553, 2.701], [0.502, 13.146, 5.638], [9.122, 9.006, 8.634], [3.669, 2.212, 15.224], [6.698, 5.666, 7.59], [4.858, 11.063, 12.232], [4.081, 7.82, 9.329], [3.83, 14.124, 7.965], [1.695, 9.762, 3.85]], "Te": [[4.268, 4.964, 8.92], [2.046, 15.183, 14.063], [15.002, 6.086, 2.895], [2.091, 0.182, 6.115], [5.058, 11.566, 3.214], [7.045, 13.295, 9.75], [11.241, 7.405, 1.984], [10.336, 3.263, 5.096], [2.421, 7.636, 12.285], [10.375, 15.042, 0.111], [10.114, 2.52, 12.234], [10.216, 12.685, 8.251], [5.138, 8.496, 6.648], [7.042, 7.722, 1.195], [13.4, 0.645, 5.381], [11.127, 11.943, 2.596], [12.901, 3.055, 1.763], [1.305, 7.534, 8.549], [13.3, 0.971, 13.425], [6.986, 10.44, 7.398], [1.561, 4.187, 14.676], [4.941, 1.167, 9.058], [9.659, 7.053, 6.642], [8.703, 0.144, 10.522], [14.742, 10.445, 11.712], [11.199, 10.546, 13.776], [1.31, 1.391, 10.574], [6.915, 14.204, 5.621], [1.938, 13.978, 10.125], [2.875, 8.29, 1.223], [10.525, 9.329, 5.319], [14.498, 13.231, 8.253], [12.169, 7.207, 9.962], [12.407, 12.178, 6.596], [15.065, 4.415, 11.201], [7.486, 11.845, 15.249], [8.665, 3.825, 8.645], [14.756, 10.634, 0.592], [12.498, 5.006, 5.499], [5.569, 2.518, 12.326], [13.566, 7.472, 14.263], [8.036, 10.995, 11.204], [9.333, 3.45, 0.689], [8.213, 10.133, 3.989], [0.977, 3.674, 6.978], [14.223, 10.112, 3.253], [12.587, 2.685, 9.091], [7.661, 6.247, 3.609], [6.461, 4.808, 13.559], [2.453, 12.327, 2.624], [11.911, 13.355, 10.703], [6.214, 0.541, 1.308], [5.227, 4.669, 0.824], [8.327, 8.37, 12.88], [14.15, 13.676, 12.765], [12.978, 9.336, 8.068], [9.167, 0.256, 4.533], [5.049, 2.703, 5.178], [14.415, 14.4, 1.978], [0.49, 7.219, 5.649], [2.315, 11.138, 6.426], [8.898, 4.869, 11.227], [2.413, 2.051, 2.529], [5.765, 8.551, 13.789], [7.283, 7.246, 9.946], [3.048, 6.187, 5.219], [3.545, 10.984, 9.722], [2.71, 11.111, 14.037], [12.1, 5.182, 13.65], [5.285, 13.921, 12.574]]}}, "structure_as_vasp_had_left_it": {"cubic_cell_side_angstrom": 15.258, "positions_angstrom": {"Sb": [[2.4, 5.333, 1.912], [11.214, 1.314, 6.958], [7.031, 1.303, 6.923], [14.055, 5.123, 8.492], [9.942, 6.162, 15.201], [2.798, 4.891, 12.002], [11.986, 10.441, 10.808], [0.027, 1.481, 8.142], [3.978, 13.29, 15.139], [15.213, 1.31, 0.562], [7.887, 0.922, 13.198], [14.768, 7.433, 11.522], [9.257, 12.569, 13.26], [14.564, 3.474, 4.313], [4.976, 8.266, 2.987], [8.723, 13.572, 2.059], [4.507, 0.339, 3.845], [0.417, 10.364, 8.773], [7.379, 3.396, 2.626], [12.805, 12.641, 0.028], [9.407, 9.774, 1.64], [11.909, 0.375, 2.744], [0.489, 13.317, 5.69], [8.898, 9.071, 8.501], [3.754, 2.134, 0.156], [6.399, 5.757, 7.65], [4.653, 10.861, 12.22], [3.643, 7.805, 9.38], [3.977, 14.035, 7.925], [1.84, 10.429, 3.331]], "Te": [[4.024, 4.881, 8.996], [2.164, 0.035, 14.134], [14.9, 6.069, 2.494], [2.248, 0.277, 6.212], [4.978, 11.081, 2.882], [7.434, 13.112, 9.727], [11.343, 7.589, 1.957], [10.446, 3.396, 5.224], [2.647, 7.658, 12.289], [10.316, 15.056, 0.214], [9.95, 2.653, 12.161], [9.987, 12.796, 8.237], [4.879, 8.352, 6.544], [7.345, 7.493, 1.404], [13.521, 0.758, 5.395], [11.123, 12.0, 2.694], [12.84, 2.913, 1.867], [1.0, 7.558, 8.383], [13.31, 0.954, 13.654], [6.649, 10.378, 7.336], [1.475, 4.137, 14.589], [5.232, 0.979, 9.089], [9.531, 6.937, 6.757], [8.83, 0.319, 10.624], [14.722, 10.508, 11.589], [11.224, 10.62, 13.885], [1.377, 1.494, 10.648], [6.566, 14.116, 5.586], [2.032, 14.063, 10.118], [3.032, 8.004, 0.956], [10.358, 9.31, 5.475], [14.628, 13.347, 8.35], [12.263, 7.107, 9.974], [12.603, 12.186, 6.633], [15.223, 4.482, 11.227], [7.449, 11.764, 0.104], [8.584, 3.977, 8.596], [14.668, 10.472, 0.514], [12.609, 5.155, 5.619], [5.447, 2.344, 12.578], [13.56, 7.527, 14.136], [8.068, 10.818, 11.347], [9.345, 3.489, 0.597], [7.973, 10.111, 4.191], [1.064, 3.784, 6.901], [14.142, 10.266, 3.211], [12.634, 2.656, 9.153], [7.911, 5.903, 3.829], [6.102, 4.927, 13.456], [2.173, 13.237, 2.531], [11.661, 13.268, 10.561], [5.987, 0.418, 1.319], [5.305, 4.744, 0.981], [8.657, 8.137, 12.987], [14.111, 13.687, 12.796], [12.874, 9.564, 8.001], [9.411, 0.459, 4.243], [5.23, 2.772, 5.208], [14.719, 14.178, 2.135], [0.705, 7.471, 4.693], [2.245, 11.111, 6.112], [8.564, 5.062, 11.169], [2.349, 2.177, 2.728], [6.137, 8.187, 14.073], [6.994, 7.393, 9.958], [3.046, 5.995, 4.922], [3.387, 10.939, 9.667], [2.492, 11.119, 14.007], [12.122, 5.199, 13.631], [5.347, 13.618, 12.544]]}}, "notes_on_the_results": {"why_null": "Values of youngs_modulus_gpa, bulk_modulus_gpa and shear_modulus_gpa that aren't known to be sound are left out."}, "run_times": ["melt and quench on a learned NEP in LAMMPS, and an anneal on PET-MAD-S 1.6, 6 runs (100 atoms): 824 to 1,318 s each on 4 vCPUs (AMD EPYC).", "r²SCAN+rVV10 relaxation in our DFT code, 6 runs (100 atoms): 191 to 348 s each on 8 vCPUs (AMD EPYC, Intel Xeon).", "r²SCAN optical spectrum and HSE06 levels in our DFT code, 6 runs (100 atoms): 181 to 513 s each on 16 vCPUs (AMD EPYC, Intel Xeon)."]}